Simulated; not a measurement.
{"formula": "WMo3Cr4", "space_group": "Pmmm", "property": "orbital make-up of the electronic states", "method": {"name": "r²SCAN, with Löwdin's projections of the states", "program": "our DFT code", "known_error": "In our tests on 61 crystals, our DFT code and VASP agreed within 0.05 eV on a centre and 1 point on a share nine times in ten, but another choice of orbitals often changes a share by 10 to 60% of itself, and typically moves a centre by 0.1 eV, or by 0.3 for an early metal's d and 0.7 for a metal's p."}, "notes": ["Our DFT code projects the states on free atoms' orbitals, made orthogonal by Löwdin's method, and our own script averages over energy, so counts and shares are approximate.", "A shell's centre is the mean energy of the middle 80% of its filled states, over all its element's atoms, and its marks are the means around their 10% and 90% points. Its count includes its share of the bonds, so a formally empty shell has one too.", "Energies are from the Fermi level, and states are counted down to −17 eV. A shell may have gaps between its marks, so its centre is a mean and needn't be a level. Weight in a distant band can pull a mark far out, and the centre too.", "Densities of states are of both spins, and are converged to about 5%, except beside narrow peaks and in dips. Those at the Fermi level are averaged over about 0.1 eV, so beside a steep edge they take in its tail.", "The rest of the states lies in shells that aren't named, such as most elements' outer s, or in no orbital, as between the atoms. Most metals' empty p shells aren't projected on, so their neighbours' counts and shares take in part of that weight.", "These states are calculated without spin–orbit coupling, which would split W 5d.", "The remaining notes are on the crystal's structure and ground state.", "r²SCAN puts the magnetic metals Cr, Fe and Co too low in energy beside many of their compounds, so one that has been made can seem unstable, most of all where that element is among its competing phases."], "caution": "The crystal's structure or ground state is in some doubt; see the notes after the results.", "values": {"filled_shells": {"W 5d": {"electrons_per_atom": 4.9, "centre_eV": -3.11, "lower_mark_eV": -4.9, "upper_mark_eV": -1.3}, "Mo 4d": {"electrons_per_atom": 5.2, "centre_eV": -3.01, "lower_mark_eV": -4.7, "upper_mark_eV": -1.3}, "Cr 3d": {"electrons_per_atom": 5.1, "centre_eV": -2.34, "lower_mark_eV": -4.3, "upper_mark_eV": -0.9}}, "states_at_the_fermi_level_per_eV_per_atom": 0.46, "mean_states_per_eV_per_atom_in_ranges_from_the_fermi_level": {"−1.5 to 0 eV": 0.79, "−0.3 to 0 eV": 0.42, "0 to 0.3 eV": 0.57, "0 to 1.5 eV": 1.27}, "shares_at_the_fermi_level_percent": {"Cr 3d": 51, "Mo 4d": 29, "W 5d": 8, "the rest": 13}, "states_at_the_fermi_level_per_eV_per_atom_of_its_element": {"W 5d": 0.28, "Mo 4d": 0.36, "Cr 3d": 0.48}}, "structure": {"cell": {"a": 3.01, "b": 4.258, "c": 8.515}, "sites": [["W", "1a", 0, 0, 0], ["Mo", "1c", 0, 0, 0.5], ["Mo", "2r", 0, 0.5, 0.2498], ["Cr", "1f", 0.5, 0.5, 0], ["Cr", "1h", 0.5, 0.5, 0.5], ["Cr", "2s", 0.5, 0, 0.2503]], "relaxed_in": "r²SCAN", "starting_structure": "a calculated one from the Alexandria database"}, "ground_state": {"method": "r²SCAN", "program": "our DFT code", "energy_above_hull_meV_per_atom": 173, "magnetic_order": "ferrimagnetic"}, "notes_on_the_results": {"notes": ["Within 1.5 eV of the Fermi level the density of states, per eV and atom and averaged over about 0.1 eV, is highest (2.23) at +1.25 eV. Within 1.5 eV of the Fermi level it is lowest (0.37) at −0.35 eV.", "The remaining notes are on the crystal's structure and ground state.", "DFT often gives a metal weak moments that the real one lacks, so this one's may not be real."]}, "run_times": {"this_property": ["Our DFT code, r²SCAN single point with density of states (8 atoms, 384 k-points, 2,816-point k-mesh for the density of states, spin-polarised): 69 s on 16 vCPUs (AMD EPYC)."]}}